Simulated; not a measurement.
{"formula": "InAs", "space_group": "Fm-3m", "property": "surface energy and work function", "of": {"face": "(1 0 0)", "termination": "InAs, with InAs at 2.84 Å beneath it as cut"}, "method": {"name": "r²SCAN on a slab", "program": "dft", "known_error": "In our r²SCAN tests, work functions were 0.2 eV too low on average and up to 0.7 (37 faces of 16 crystals), and five elements' mean surface energies within 21% of measurement; compounds' are untested."}, "notes": ["The surface stress is rough: in our test on one face of a metal, it went from 0.8 to 1.9 N/m with the mesh and the thickness.", "The cut breaks 12.4 In–As (2.84 Å) bonds per nm², for the two new faces together.", "The slab is bare and stoichiometric. A learned potential (PET-OMat) chose its cut and starting positions, from which r²SCAN relaxed it. A reconstruction may have been missed, and no other thickness was tried.", "The remaining notes are on the crystal's structure and ground state.", "A real form can lie above another if it is made at high pressure or temperature. DFT can also misrank two forms, as r²SCAN puts rutile above anatase, and hcp Co above bcc."], "structure": {"cell": {"a": 5.685}, "sites": [["In", "4a", 0, 0, 0], ["As", "4b", 0.5, 0.5, 0.5]], "relaxed_in": "r²SCAN", "starting_structure": "a calculated one from the Materials Project", "slab": {"atoms": 10, "thickness_A": 14.2, "surface_cell": {"a": 4.02, "b": 4.02, "gamma": 90.0}}}, "values": {"surface_energy_J_per_m2": 0.42, "work_function_eV": 4.7, "tensile_surface_stress_averaged_over_directions_N_per_m": 1.0, "outer_atoms_move_out_from_slab_middle_A": {"As": 0.05, "In": -0.13}}, "measured": ["Measured on InAs (F-43m): surface energy 0.43 J/m² (single crystal, (110) face, indentation).", "Measured on InAs (F-43m): work function 4.55 eV (300 K, photoelectric emission).", "Measured on InAs (zincblende, F-43m): work function 4.55 eV."], "ground_state": {"method": "r²SCAN", "program": "dft", "energy_above_hull_meV_per_atom": 241, "magnetic_order": "none"}, "notes_on_the_results": {"notes": ["The remaining notes are on the crystal's structure and ground state.", "The crystal lies 241 meV per atom above another structure of this formula, a measured one (COD 1537448) in space group F-43m."]}, "run_times": {"this_property": ["The learned potential PET-OMat, first guess at the structure, which DFT may not use (2 atoms): 12 s on 4 vCPUs (AMD EPYC).", "The learned potential PET-OMat, screening and relaxations of candidate slabs, 3 runs (at most 112 atoms): from 45 s (1 face) to 84 s (7 faces) on 16 vCPUs (AMD EPYC), summing to 3.0 min.", "r²SCAN relaxation in a fixed cell, 2 runs (cell with vacuum): 12 s (10 atoms, 81 k-points, 4 steps) and 2.0 min (32 atoms, 35 k-points, 5 steps) on 4 vCPUs (Intel Xeon 6975P-C).", "r²SCAN relaxation in a fixed cell, 2 runs (cell with vacuum, 5 steps): 16 s (16 atoms, 63 k-points) and 24 s (20 atoms, 54 k-points) on 16 vCPUs (AMD EPYC).", "r²SCAN single point, 6 runs: from 18 s (10 atoms, 196 k-points, cell with vacuum) to 3.4 min (32 atoms, 70 k-points, cell with vacuum) on 4 vCPUs, summing to 7.4 min.", "r²SCAN single point, 2 runs (cell with vacuum): 15 s (16 atoms, 140 k-points) and 42 s (20 atoms, 112 k-points) on 16 vCPUs.", "Together these used 1.9 vCPU-hours.", "These runs were for 4 cuts of its faces together."]}}